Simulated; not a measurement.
{"material": "amorphous SiO₂/largely crystalline HfO₂ with an oxide layer of 75% Ca and 25% Li", "family": "dipole layers between amorphous silica and largely crystalline hafnia", "design": {"dopant": "Ca", "codopant": "Li", "share": 25}, "added_cations_1e14_per_cm2": {"Ca": 5.44, "Li": 1.81}, "method": "Learned potentials made this structure. NEP89 quenched the two films, and PET-MAD relaxed them, and then, with every mass set to 25 u, melted the middle of the stack at 5000 K, held it at 3200 K for 4.5 ps, cooled it to 1400 K in 9 ps and then to 100 K, and relaxed it. r²SCAN at 500 eV (PAW, Γ point, dipole correction) then relaxed it for up to 12 steps, towards 0.12 eV/Å. Atoms tagged 0 stayed where the potentials put them, and those tagged 2 moved as one body. The undoped stacks' and crystalline oxides' values were calculated beforehand in the DFT code, with the same PAW files. A threshold shift is the vacuum step of a blank, which is the same stack with a layer of HfO₂, less this stack's.", "check_against_measurements": "This method missed its check: for six elements, differences between mean shifts were 0.32 V off, where 0.25 was allowed and predicting no change gives 0.44. That supports a large change's direction, and not its size. The other quantities are unchecked. No measured shift was compared for Ca. No measured shift was compared for Li.", "limits": "There is no silicon channel, gate metal or fixed charge, and the layer was put at the interface by hand. The potentials have no explicit long-range electrostatics. PET-MAD's energies favour large dipoles more than r²SCAN's do, so it probably exaggerates differences between layers. The slab's free faces can set its gap. The melt's height is fixed by an assumed volume for each oxide, which the added thickness mostly repeats.", "note": "This is one small glass. Its step scatters from glass to glass by 0.6 to 1.2 V, depending on the layer, so only the mean of many is a prediction. A state's shares are as the DFT code divides it among the atoms, and another division would give other shares.", "zero_of_the_shifts": "The blank only adds HfO₂ to HfO₂, which should shift nothing, yet its vacuum step lies 0.26 ± 0.05 V from that of the stack with no layer, for an unknown cause. So the zero of these shifts is unsure by about that much, and those from the blank were mostly more negative than the measured ones.", "threshold_shift_of_all_cells_V": {"mean": -0.834, "standard_error": 0.082, "cells": 124, "mean_from_the_stack_with_no_layer": -0.563}, "r2SCAN": {"vacuum_step_hafnia_less_silica_eV": -1.784, "slab_gap_eV": 4.081, "highest_filled_state_shares": {"O": 0.93, "Si": 0.05, "Hf": 0.0, "Li": 0.02, "Ca": 0.01}, "lowest_empty_state_shares": {"O": 0.42, "Si": 0.0, "Hf": 0.56, "Li": 0.0, "Ca": 0.01}, "threshold_shift_V": -0.077, "largest_force_left_eV_per_angstrom": 0.106, "dopants": {"Ca": {"effective_coordination_number": 4.8, "oxygen_bond_angstrom": 2.355, "share_of_its_oxygens_on_Si": 0.54, "share_of_its_oxygens_on_Hf": 0.73}, "Li": {"effective_coordination_number": 2.61, "oxygen_bond_angstrom": 1.89, "share_of_its_oxygens_on_Si": 1.0, "share_of_its_oxygens_on_Hf": 0.33}}, "Si_O_Si_bridges": 40, "oxygens_on_one_Si": 16, "O_O_bonds": 0}, "structure_from_the_learned_potentials": {"cell_angstrom": [10.5, 10.5, 28.0], "elements": "O O O O Si O Si O O O O O Si O O Si Si Si O Si Si O O O Si O Si O O Si O O O Si O O O O O Si Si O O Si O O O O O Si Si O O O O O O Si Si O Si O O O Si Si O O Si O O Si O Hf Hf O O O O O O O O O O O O Hf O O Hf Hf O O O Hf Hf O O Hf O Hf Hf O Hf Hf Hf Hf O O Hf O Hf O O O O O O O O O O Hf O O O O Hf Hf Hf Hf O O O O Hf O Hf O O Hf O O O Li Ca Ca O Ca O O O Ca Ca O O Li Ca", "tags": "010011110010000101000110111100010010000011101100100010111111000110101101212112222211122112221222111211121121112222121111211121222112122222212111111111111111111", "positions_angstrom": [[7.958, 3.794, 7.508], [6.006, 8.472, 9.955], [5.118, 6.359, 5.208], [9.864, 5.05, 5.957], [2.92, 9.661, 9.461], [0.726, 2.901, 9.545], [3.844, 4.835, 10.384], [7.137, 4.075, 12.061], [9.252, 0.925, 7.659], [0.346, 1.408, 5.526], [4.504, 3.763, 11.458], [6.62, 9.999, 7.522], [1.799, 3.466, 8.47], [5.679, 4.941, 7.297], [5.818, 0.955, 5.349], [0.69, 9.945, 14.618], [1.825, 1.175, 6.204], [6.312, 6.942, 10.5], [1.164, 7.209, 6.415], [4.845, 2.131, 5.9], [5.746, 4.946, 5.664], [6.33, 3.554, 9.579], [7.765, 0.441, 9.93], [1.703, 10.051, 6.209], [0.994, 1.413, 10.175], [4.17, 6.196, 13.353], [8.83, 9.372, 15.729], [8.604, 1.668, 12.253], [5.318, 7.782, 7.538], [0.31, 5.913, 6.989], [3.46, 8.271, 5.863], [2.608, 5.367, 11.281], [8.858, 8.914, 8.688], [5.643, 9.071, 8.471], [3.05, 8.927, 10.889], [2.117, 8.838, 8.288], [7.311, 4.863, 5.199], [4.976, 3.59, 5.148], [1.847, 2.175, 7.492], [2.095, 8.552, 6.69], [9.193, 7.39, 9.316], [8.373, 7.937, 15.154], [10.294, 0.369, 9.966], [9.296, 1.217, 6.03], [0.696, 8.356, 14.863], [3.226, 3.991, 9.119], [4.357, 10.012, 8.789], [9.771, 6.56, 8.014], [7.75, 6.644, 9.797], [6.4, 3.652, 7.981], [5.002, 7.804, 5.938], [8.697, 2.614, 5.454], [10.185, 7.41, 10.56], [8.28, 0.032, 5.48], [1.374, 1.932, 11.651], [7.058, 10.11, 12.504], [5.021, 5.973, 10.125], [9.024, 0.005, 8.997], [7.495, 0.807, 11.494], [1.538, 0.376, 15.646], [6.719, 10.214, 5.885], [3.318, 1.574, 5.626], [5.481, 2.404, 7.41], [1.931, 2.736, 13.964], [1.965, 1.383, 13.024], [8.514, 4.124, 6.011], [2.306, 0.651, 9.647], [6.064, 8.851, 5.26], [6.085, 3.297, 11.191], [6.407, 7.065, 12.166], [1.253, 4.799, 7.721], [5.642, 6.733, 13.65], [6.245, 2.476, 21.029], [8.77, 9.444, 18.795], [7.71, 2.474, 22.421], [9.83, 9.487, 17.028], [9.552, 10.373, 14.664], [0.992, 5.977, 21.032], [0.992, 9.481, 21.028], [0.995, 2.48, 21.038], [8.968, 9.49, 20.831], [3.756, 7.73, 22.787], [7.642, 0.64, 18.624], [4.156, 3.856, 14.764], [10.078, 5.746, 16.965], [6.562, 4.222, 22.851], [3.719, 9.491, 20.832], [1.073, 0.757, 17.627], [2.269, 2.586, 17.003], [3.754, 4.228, 22.798], [5.132, 7.725, 21.322], [7.715, 5.974, 22.42], [2.292, 5.914, 17.375], [1.317, 7.729, 22.84], [8.97, 2.478, 20.839], [5.126, 0.727, 21.321], [2.87, 4.667, 13.287], [3.502, 0.98, 13.337], [2.388, 4.152, 19.117], [10.376, 0.73, 21.323], [4.993, 0.778, 19.088], [6.27, 7.824, 16.31], [3.772, 9.594, 18.736], [6.568, 7.725, 22.847], [3.866, 5.879, 18.653], [6.095, 0.823, 17.147], [7.715, 9.478, 22.417], [3.626, 2.576, 18.752], [10.182, 0.505, 19.146], [2.474, 0.924, 19.011], [2.464, 5.977, 22.417], [6.242, 9.476, 21.032], [2.463, 2.478, 22.426], [9.002, 4.229, 22.795], [10.278, 2.482, 17.352], [1.311, 0.727, 22.85], [1.276, 5.656, 13.667], [5.221, 6.342, 17.148], [2.092, 9.352, 17.788], [10.161, 4.34, 19.181], [9.002, 0.726, 22.796], [10.055, 7.735, 19.185], [4.943, 4.234, 19.154], [8.874, 5.992, 18.625], [6.559, 0.727, 22.846], [4.772, 2.43, 17.091], [3.753, 0.73, 22.794], [1.314, 4.231, 22.852], [10.38, 7.73, 21.319], [8.603, 2.555, 18.416], [1.051, 4.247, 17.668], [10.378, 4.226, 21.326], [7.711, 7.724, 17.956], [8.969, 5.98, 20.835], [9.007, 7.731, 22.788], [3.722, 5.974, 20.835], [2.464, 9.481, 22.416], [3.72, 2.482, 20.84], [5.127, 4.223, 21.326], [7.715, 4.408, 18.264], [6.243, 5.973, 21.035], [3.647, 2.07, 15.257], [4.44, 7.74, 19.262], [7.501, 2.297, 16.672], [6.522, 6.012, 14.816], [7.403, 8.536, 13.313], [9.955, 6.357, 14.685], [1.542, 7.362, 11.671], [6.06, 1.668, 11.444], [4.782, 9.882, 12.41], [5.585, 8.26, 14.313], [5.418, 1.066, 15.168], [1.142, 10.46, 13.161], [7.582, 1.303, 14.31], [0.941, 7.684, 17.148], [7.385, 9.976, 16.103], [5.141, 9.374, 17.187], [8.799, 3.406, 11.781], [6.064, 4.306, 16.413]]}, "structure_after_r2SCAN": {"cell_angstrom": [10.5, 10.5, 28.0], "elements": "O O O O Si O Si O O O O O Si O O Si Si Si O Si Si O O O Si O Si O O Si O O O Si O O O O O Si Si O O Si O O O O O Si Si O O O O O O Si Si O Si O O O Si Si O O Si O O Si O Hf Hf O O O O O O O O O O O O Hf O O Hf Hf O O O Hf Hf O O Hf O Hf Hf O Hf Hf Hf Hf O O Hf O Hf O O O O O O O O O O Hf O O O O Hf Hf Hf Hf O O O O Hf O Hf O O Hf O O O Li Ca Ca O Ca O O O Ca Ca O O Li Ca", "tags": "010011110010000101000110111100010010000011101100100010111111000110101101212112222211122112221222111211121121112222121111211121222112122222212111111111111111111", "positions_angstrom": [[7.958, 3.794, 7.508], [6.021, 8.472, 9.936], [5.118, 6.359, 5.208], [9.864, 5.05, 5.957], [2.913, 9.671, 9.457], [0.618, 2.903, 9.423], [3.816, 4.869, 10.293], [7.051, 4.045, 12.107], [9.252, 0.925, 7.659], [0.346, 1.408, 5.526], [4.447, 3.803, 11.397], [6.62, 9.999, 7.522], [1.799, 3.466, 8.47], [5.679, 4.941, 7.297], [5.818, 0.955, 5.349], [0.572, 9.924, 14.167], [1.825, 1.175, 6.204], [6.301, 6.913, 10.369], [1.164, 7.209, 6.415], [4.845, 2.131, 5.9], [5.746, 4.946, 5.664], [6.354, 3.574, 9.586], [7.686, 0.467, 9.801], [1.703, 10.051, 6.209], [0.932, 1.44, 10.094], [4.129, 6.184, 13.18], [8.764, 9.342, 15.353], [8.576, 1.741, 12.034], [5.318, 7.782, 7.538], [0.31, 5.913, 6.989], [3.46, 8.271, 5.863], [2.561, 5.43, 11.135], [8.858, 8.914, 8.688], [5.643, 9.071, 8.471], [3.039, 8.936, 10.879], [2.117, 8.838, 8.288], [7.311, 4.863, 5.199], [4.976, 3.59, 5.148], [1.847, 2.175, 7.492], [2.095, 8.552, 6.69], [9.175, 7.384, 9.299], [8.326, 7.916, 14.77], [10.237, 0.38, 9.966], [9.296, 1.217, 6.03], [0.604, 8.317, 14.252], [3.238, 3.946, 9.078], [4.357, 10.012, 8.789], [9.771, 6.56, 8.014], [7.725, 6.606, 9.667], [6.4, 3.652, 7.981], [5.002, 7.804, 5.938], [8.697, 2.614, 5.454], [10.093, 7.394, 10.6], [8.28, 0.032, 5.48], [1.363, 2.129, 11.494], [7.084, 10.12, 12.364], [4.996, 5.975, 9.999], [8.996, 0.002, 8.969], [7.457, 0.828, 11.358], [1.429, 0.276, 15.25], [6.719, 10.214, 5.885], [3.318, 1.574, 5.626], [5.481, 2.404, 7.41], [1.879, 2.742, 13.828], [1.909, 1.444, 12.816], [8.514, 4.124, 6.011], [2.252, 0.646, 9.626], [6.064, 8.851, 5.26], [6.023, 3.298, 11.178], [6.439, 6.971, 12.017], [1.253, 4.799, 7.721], [5.616, 6.685, 13.447], [6.146, 2.437, 20.625], [8.724, 9.4, 18.387], [7.611, 2.435, 22.018], [9.809, 9.424, 16.619], [9.453, 10.365, 14.291], [0.893, 5.938, 20.628], [0.894, 9.442, 20.625], [0.896, 2.441, 20.634], [8.869, 9.451, 20.427], [3.657, 7.691, 22.384], [7.588, 0.61, 18.282], [4.175, 3.834, 14.494], [9.996, 5.694, 16.539], [6.463, 4.183, 22.447], [3.62, 9.452, 20.428], [0.997, 0.682, 17.221], [2.218, 2.515, 16.629], [3.656, 4.189, 22.394], [5.033, 7.686, 20.918], [7.616, 5.934, 22.016], [2.221, 5.86, 16.947], [1.218, 7.69, 22.437], [8.872, 2.438, 20.435], [5.027, 0.688, 20.917], [2.819, 4.661, 13.101], [3.432, 1.001, 13.098], [2.29, 4.109, 18.706], [10.277, 0.69, 20.92], [4.908, 0.73, 18.72], [6.211, 7.788, 16.025], [3.671, 9.541, 18.342], [6.469, 7.685, 22.443], [3.759, 5.839, 18.263], [6.043, 0.765, 16.832], [7.616, 9.439, 22.014], [3.531, 2.527, 18.369], [10.116, 0.466, 18.744], [2.395, 0.853, 18.603], [2.366, 5.938, 22.014], [6.143, 9.437, 20.628], [2.364, 2.439, 22.022], [8.903, 4.189, 22.391], [10.216, 2.429, 16.952], [1.212, 0.688, 22.446], [1.225, 5.62, 13.536], [5.13, 6.311, 16.82], [2.009, 9.266, 17.383], [10.1, 4.294, 18.772], [8.903, 0.687, 22.392], [10.001, 7.695, 18.78], [4.846, 4.196, 18.753], [8.839, 5.956, 18.227], [6.46, 0.688, 22.443], [4.744, 2.38, 16.76], [3.654, 0.69, 22.39], [1.215, 4.192, 22.449], [10.281, 7.69, 20.915], [8.565, 2.522, 18.054], [0.979, 4.196, 17.244], [10.28, 4.187, 20.923], [7.656, 7.669, 17.604], [8.87, 5.94, 20.431], [8.908, 7.692, 22.384], [3.623, 5.935, 20.431], [2.365, 9.442, 22.012], [3.621, 2.442, 20.436], [5.028, 4.184, 20.922], [7.662, 4.373, 17.914], [6.144, 5.933, 20.632], [3.644, 2.06, 14.967], [4.334, 7.698, 18.874], [7.452, 2.264, 16.328], [6.519, 5.989, 14.606], [7.435, 8.475, 12.992], [9.728, 6.23, 14.24], [1.488, 7.439, 11.714], [6.001, 1.668, 11.391], [4.805, 9.897, 12.398], [5.538, 8.226, 14.065], [5.398, 0.988, 14.835], [1.049, 10.544, 12.766], [7.552, 1.412, 14.078], [0.915, 7.62, 16.56], [7.353, 9.918, 15.842], [5.066, 9.344, 16.834], [8.703, 3.472, 11.513], [6.019, 4.272, 16.145]]}, "run_times": ["melt and quench of 2 cells with the learned potential PET-MAD, 64 runs (159 atoms): 1,928 to 5,851 s each on 4 vCPUs (AMD EPYC, Intel Xeon).", "r²SCAN relaxation, 124 runs (159 atoms): 124 to 1,254 s each on 16 vCPUs (AMD EPYC, Intel Xeon).", "HSE06 single point, 4 runs (159 atoms): 362 to 1,818 s each on 16 vCPUs (AMD EPYC, Intel Xeon)."]}